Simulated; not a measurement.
{"formula": "Sc2Se3", "space_group": "C2/c", "property": "lattice thermal conductivity", "of": {"temperature_K": 600}, "method": {"name": "the phonons' Boltzmann equation with three-phonon, four-phonon and isotope scattering, and wave-like tunnelling between branches, on forces from r²SCAN", "program": "The DFT code, phono3py 4.13 and FourPhonon 1.3, with our own scripts for the force constants", "known_error": "In our test of r²SCAN near 300 K on 44 crystals that are bonded in three dimensions, it lay typically 13% above single crystals' measured values and 50% above polycrystals', and one in ten was off by a factor of 2."}, "notes": ["The conductivity is a mean over directions, for the perfect lattice as it is at 0 K, whether or not that survives to this temperature.", "The force constants were fitted to the forces in 142 randomly displaced supercells, with Born charges found by perturbation theory with r²SCAN.", "The strongest bonds set the cubic forces' share, which says little of a loosely held atom.", "The carriers' medians are weighted by the heat that each mode carries, and that of the free path needn't be the product of the other two. These medians follow whichever modes still carry the heat, so more scattering can raise them.", "Branches are counted from the lowest at each wavevector.", "The phonons' mesh has 990 wavevectors, and a listed mode's share of the heat is that of all its equivalent wavevectors together. The modes nearest Γ also stand for the longer waves that the mesh misses, so their shares, and those of the lowest frequencies, depend on the mesh.", "Tunnelling between branches is in the conductivity, and is left out of the shares of the heat and of the medians.", "An element's sites are numbered in the order in which the structure lists them.", "Wavevectors q are in the reciprocal axes of the conventional cell."], "caution": "The crystal's structure or ground state is in some doubt; see the notes after the results.", "values": {"conductivity_W_per_m_K": 2.0, "conductivity_by_axis_W_per_m_K": {"a": 1.8, "b": 1.9, "c": 2.2}, "isotopically_pure_conductivity_W_per_m_K": 2.0, "conductivity_in_100_nm_grains_W_per_m_K": 1.5, "conductivity_by_axis_within_one_100_nm_grain_W_per_m_K": {"a": 1.3, "b": 1.4, "c": 1.7}, "frequency_below_which_heat_is_carried_in_100_nm_grains_cm-1": {"50%": 57, "90%": 156}, "percent_of_heat_by_the_lowest_three_branches_in_100_nm_grains": 67, "lattice_thermal_diffusivity_mm2_per_s": 1.2, "isochoric_heat_capacity_MJ_per_m3_K": 1.69, "heat_carriers": {"median_free_path_nm": 18, "median_speed_km_per_s": 2.4, "median_lifetime_ps": 6.7, "percent_of_heat_capacity_that_carries_half_the_heat": 0.91}, "frequency_below_which_heat_is_carried_cm-1": {"50%": 46, "90%": 123}, "percent_of_heat_by_frequency_cm-1": {"0 to 20": 12, "20 to 40": 31, "40 to 60": 22, "60 to 80": 12, "80 to 100": 8, "100 to 120": 4, "120 to 140": 2, "140 to 160": 2, "160 to 180": 2, "180 to 200": 1, "over 200": 4}, "percent_of_heat_by_branch": {"1": 33, "2": 23, "3": 19, "4": 4, "5": 3, "6": 3, "7 to 30": 15}, "modes_that_carry_the_most_heat": [{"branch": 2, "at": "q = (1/9, 0, −1/11)", "equivalent_wavevectors": 2, "frequency_cm-1": 17, "speed_km_per_s": 2.6, "lifetime_ps": 150, "percent_of_heat": 3.7}, {"branch": 1, "at": "q = (0, 1/5, 0)", "equivalent_wavevectors": 2, "frequency_cm-1": 15, "speed_km_per_s": 2.5, "lifetime_ps": 120, "percent_of_heat": 3.2}, {"branch": 1, "at": "q = (1/9, 0, −1/11)", "equivalent_wavevectors": 2, "frequency_cm-1": 16, "speed_km_per_s": 2.6, "lifetime_ps": 120, "percent_of_heat": 3.0}, {"branch": 3, "at": "q = (0, 0, 1/11)", "equivalent_wavevectors": 2, "frequency_cm-1": 24, "speed_km_per_s": 4.9, "lifetime_ps": 36, "percent_of_heat": 2.7}, {"branch": 3, "at": "q = (1/9, 0, 0)", "equivalent_wavevectors": 2, "frequency_cm-1": 25, "speed_km_per_s": 4.2, "lifetime_ps": 33, "percent_of_heat": 2.2}, {"branch": 1, "at": "q = (1/9, 1/5, 0)", "equivalent_wavevectors": 4, "frequency_cm-1": 21, "speed_km_per_s": 2.5, "lifetime_ps": 53, "percent_of_heat": 2.2}, {"branch": 3, "at": "q = (0, 1/5, 0)", "equivalent_wavevectors": 2, "frequency_cm-1": 28, "speed_km_per_s": 4.8, "lifetime_ps": 16, "percent_of_heat": 1.6}, {"branch": 1, "at": "q = (0, 1/5, 1/11)", "equivalent_wavevectors": 4, "frequency_cm-1": 20, "speed_km_per_s": 2.7, "lifetime_ps": 29, "percent_of_heat": 1.4}], "heat_capacity_weighted_anharmonic_linewidth_percent_of_frequency": 3.8, "cubic_forces_at_classical_thermal_displacements_percent_of_harmonic": 26, "four_phonon_percent_of_heat_carrying_phonons_scattering": 13, "tunnelling_percent_of_conductivity": 14}, "structure": {"cell": {"a": 6.744, "b": 11.489, "c": 6.634, "beta": 109.78}, "sites": [["Sc", "4e", 0, 0.2464, 0.25], ["Sc", "4e", 0, 0.5876, 0.25], ["Se", "4c", 0.25, 0.25, 0], ["Se", "8f", 0.2371, 0.4135, 0.5006]], "relaxed_in": "r²SCAN", "starting_structure": "a calculated one from the Alexandria database"}, "ground_state": {"method": "r²SCAN", "program": "dft", "energy_above_hull_meV_per_atom": 35, "magnetic_order": "none"}, "notes_on_the_results": {"notes": ["The conductivity would be 14% higher without four-phonon scattering, and unchanged in the relaxation-time approximation.", "Our own correction for the longest sound waves, which phono3py's mesh samples poorly, gives 11% of the conductivity.", "The grains' walls are taken to scatter every phonon. The conductivity in grains includes 0.27 W/(m K) of tunnelling, which was calculated again with the walls' scattering added to the modes' widths. The values by axis within one grain include tunnelling.", "Tunnelling isn't calculated again for the mean values without four-phonon scattering and with one isotope of each element, but is held at 0.27 W/(m K).", "By the fitted force constants, the lowest optical mode at Γ is 66 cm⁻¹, with 96% of its kinetic energy on Se (88% on Se1); and the lowest mode of the waves that double the cell, at q = (1/2, 1/2, 0), is 50 cm⁻¹, with 74% of its kinetic energy on Se (47% on Se2 and 27% on Se1) and 26% on Sc (15% on Sc2 and 11% on Sc1). A mode can be low because its atoms are heavy, so these shares needn't show which atom is held most loosely.", "A separate calculation of its harmonic spectrum, by frozen waves, found no imaginary mode at its own wavevectors.", "The remaining notes are on the crystal's structure and ground state.", "The crystal lies 35 meV per atom above another structure of this formula, one from the Materials Project in space group Fddd.", "At its size, the gap in r²SCAN is typically 20 to 40% too narrow, by our tests, and can be under half the real one."]}, "run_times": {"this_property": ["Drawing of randomly displaced supercells: 2 s on 4 vCPUs (AMD EPYC).", "r²SCAN single point, 92 runs: from 7 s (40 atoms, 2×2×2 k-mesh) to 70 s (50 atoms, 12 k-points) on 16 vCPUs, summing to 29 min.", "r²SCAN single point, 54 runs: from 16 s (30 atoms, 2×2×2 k-mesh) to 44 s (30 atoms, 12 k-points) on 4 vCPUs, summing to 25 min.", "r²SCAN DFPT permittivity and Born charges with their ground state (10 atoms, 96 k-points, further k-points of its own for the field's response): 81 s on 16 vCPUs (Intel Xeon).", "phono3py and FourPhonon, phonon Boltzmann transport with three-phonon scattering and randomly sampled four-phonon processes, after a fit of force constants to given forces (10 atoms, 990 three-phonon q-points): 6.0 min on 16 vCPUs (AMD EPYC).", "Together these used 11 vCPU-hours."]}}